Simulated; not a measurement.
{"property": "binding energies and charge levels of a defect pair", "host": "bulk 2H-MoS₂", "formula": "MoS2", "space_group": "P6_3/mmc", "defect": "Cl on a site of S next to Nb on a site of Mo", "symbol": "Cl_S–Nb_Mo", "method": "The defects' values and the gaps are calculated by DFT, and not measured. The main ones are the hybrid HSE06's, with r²SCAN's beside them where those were obtained. The program is the DFT code, a plane-wave PAW code, at 420 eV, with one mean-value k-point in each supercell. In every functional the cell is held at the measured lattice, and the host's sites and the distances between them are r²SCAN's. At each charge r²SCAN relaxed many starts in the small cell (sites, bonds made or broken, spins and random moves), and the best of those in the main cell. HSE06 then relaxed the best few at the charges that might be stable, with further starts where a carrier might settle on one atom. Charged cells have Kumagai and Oba's correction (Phys. Rev. B 89, 195205), by our own code, with the static permittivity. Band edges are the perfect crystal's in the same functional, a hybrid's from a coarse mesh plus r²SCAN's change to a fine one, and they aren't shifted to the measured gap. As a check of the size, r²SCAN's lowest structures were relaxed again in the large cell. There is no spin–orbit coupling, dispersion term or vibrational energy. Each run's spin is collinear and fixed. Open shells with no net spin were tried only on dangling bonds in a covalent crystal, or where some moments had turned over by themselves. Holes on separate anions were mostly tried only with parallel spins, so their net spin is undecided.", "known_error": "Against 60 measured levels of pairs, most of them in Si and none a deep one in an oxide, this method's HSE06 missed by 0.09 eV on average and by at most 0.42, so close levels or spins may be in the wrong order, and 14 of the 60 came out metastable or at or beyond a band's edge. Against 18 measured binding energies HSE06 missed by 0.21 eV on average and by at most 0.74, nearly always binding too strongly. Other functionals' values weren't checked against measurements. Levels in wide-gap oxides and nitrides are probably less sure, since they move with the share of exact exchange. The large cell moved about 95% of r²SCAN's levels and bindings by 0.09 eV or less, though it tends to move a layered host's further. Searching 61 defects again, with three times the random moves, found a lower state in HSE06 for 5 of them, by 0.2 to 0.5 eV, and at 7 of 183 stable charges.", "definitions": "The two parts are nearest neighbours of their kinds of site, and an interstitial lies beside its partner or on an atom beside it. A binding energy is the separate parts' energy less the pair's, so it's positive where they attract. At a fixed charge the parts share it in the cheapest way that their counted states allow, which may leave a hole (h⁺) or an electron (e⁻) to the crystal. At a given Fermi level each has its own stable charge, and electrons come and go at that level. A neutral defect is the lowest of its neutral state and its charged ones with their carriers given to the crystal, at the band's edge or self-trapped. Each charge has the lowest sites, shape and spin that were found for it, so a level may join states on unlike sites. Levels are thermodynamic. Stable charges, structures and unlabelled values are HSE06's. A level at or just beyond an edge is of a localised state, and may lie inside the real gap, above all where HSE06's is too narrow. Another functional's values are for the same charges, from its own valence band, and may lie outside its own gap. They're left out where no such state was obtained in it, or its lowest isn't counted. A state isn't counted if a carrier has over 30% of its weight spread on the far half of the atoms, so shallow, hydrogen-like levels are missing, and such a donor or acceptor shows as charged across the gap. Nor is one in which the host breaks down at an extreme charge, by joining its anions with more holes than the parts bring or by further atoms leaving their sites, though most that have a milder charge's shape do count, as do most pairs with v_O at +2. Such states weren't searched in full. A state's energy is its cell's less the perfect cell's, with its electrons exchanged at the valence band's top and no reservoir for its atoms. Its nearest atoms are in Å from its middle. An atom's moment is the spin in its share of the cell, which can be a neighbour's dangling bond's. A small v is a vacancy.", "notes_with_values_in_HSE06_unless_they_name_another_method": ["Some of these results are doubtful; see the notes after them."], "band_gap_eV": {"HSE06": 1.44, "r2SCAN": 1.0}, "binding_energies": {"at_fixed_charge": [{"reaction": "Cl_S(+1) + Nb_Mo(-1) → Cl_S–Nb_Mo(0)", "binding_eV": {"HSE06": 0.71, "r2SCAN": 0.68, "r2SCAN_in_the_large_cell": 0.63}}, {"reaction": "Cl_S(0) + Nb_Mo(-1) → Cl_S–Nb_Mo(-1)", "binding_eV": {"HSE06": 0.23, "r2SCAN": 0.25, "r2SCAN_in_the_large_cell": 0.25}}], "by_fermi_level_in_HSE06": [{"fermi_level": "the valence band's top", "reaction": "Cl_S(+1) + Nb_Mo(-1) → Cl_S–Nb_Mo(0)", "binding_eV": {"HSE06": 0.71}}, {"fermi_level": "mid-gap", "reaction": "Cl_S(+1) + Nb_Mo(-1) → Cl_S–Nb_Mo(0)", "binding_eV": {"HSE06": 0.71}}, {"fermi_level": "the conduction band's bottom", "reaction": "Cl_S(0) + Nb_Mo(-1) → Cl_S–Nb_Mo(-1)", "binding_eV": {"HSE06": 0.23}}], "between_neutral_defects_in_HSE06": {"binding_eV": {"HSE06": 1.6}, "with_their_carriers_in_the_crystal": ["Nb_Mo(-1)"]}, "further_apart_in_r2SCAN": {"charge": 0, "about": "Some pairings beyond nearest neighbours, on the nearest pair's kinds of site, each relaxed once at its spin, with no search. A negative energy means that it's bound more strongly.", "pairings": [{"sites_apart_Å": 3.98, "energy_above_the_nearest_pair_eV": {"r2SCAN": 0.27}}, {"sites_apart_Å": 4.61, "energy_above_the_nearest_pair_eV": {"r2SCAN": 0.49}}, {"sites_apart_Å": 5.08, "energy_above_the_nearest_pair_eV": {"r2SCAN": 0.28}}, {"sites_apart_Å": 5.08, "energy_above_the_nearest_pair_eV": {"r2SCAN": 0.29}}, {"sites_apart_Å": 5.08, "energy_above_the_nearest_pair_eV": {"r2SCAN": 0.3}}]}}, "stable_charges_in_HSE06": [0, -1], "charge_transition_levels": [{"transition": "(0/-1)", "above_valence_band_eV": {"HSE06": 1.37, "r2SCAN": 1.11, "r2SCAN_in_the_large_cell": 1.09}, "below_conduction_band_in_HSE06_eV": 0.07}], "parts_alone": {"Cl_S": {"stable_charges_in_HSE06": [1, 0], "charge_transition_levels": [{"transition": "(+1/0)", "above_valence_band_eV": {"HSE06": 0.89, "r2SCAN": 0.69, "r2SCAN_in_the_large_cell": 0.71}, "below_conduction_band_in_HSE06_eV": 0.55}]}, "Nb_Mo": {"stable_charges_in_HSE06": [-1], "charge_transition_levels": []}}, "states": [{"method": "HSE06", "charge": 0, "stable_for_fermi_levels_eV": [0.0, 1.37], "net_spin_μB": 0, "structure": "One Cl lies on a 3-fold site of S, with 2 Mo at 2.45 Å, 1 Nb at 2.49 Å and 1 S at 3.14 Å. One Nb lies on a 6-fold site of Mo, with 5 S at 2.42 to 2.43 Å and 1 Cl at 2.49 Å. Those two atoms are 2.49 Å apart.", "energy_eV": {"HSE06": 225.193}, "of_which_Kumagai_Oba_correction_eV": 0, "nearest_atoms": ["Cl 0.00 0.94 -0.81", "Nb 0.00 -0.94 0.81", "S 1.61 -1.85 2.37", "S -1.61 -1.86 2.37", "S 1.63 -1.86 -0.74", "S 0.00 0.95 2.33", "S -1.63 -1.86 -0.74", "Mo -1.61 1.85 0.80", "Mo 1.61 1.85 0.80", "Mo 1.60 -3.68 0.81", "S -1.60 3.68 -0.73", "S 1.60 3.68 -0.73", "Mo -1.60 -3.68 0.81", "Mo -3.18 -0.91 0.82", "Mo 3.18 -0.91 0.82", "S -3.19 0.91 -0.72", "S 3.19 0.91 -0.72"]}, {"method": "HSE06", "charge": -1, "stable_for_fermi_levels_eV": [1.37, 1.44], "net_spin_μB": 1, "structure": "One Cl lies on a 3-fold site of S, with 1 Nb at 2.50 Å, 2 Mo at 2.52 to 2.53 Å and 7 S at 3.15 to 3.25 Å. One Nb lies on a 6-fold site of Mo, with 5 S at 2.42 to 2.44 Å and 1 Cl at 2.50 Å. Those two atoms are 2.50 Å apart. Its largest moments, in μB, are 0.53 on Mo and 0.53 on Mo.", "energy_eV": {"HSE06": 226.565}, "of_which_Kumagai_Oba_correction_eV": 0.122, "nearest_atoms": ["Cl 0.00 0.94 0.82", "Nb 0.00 -0.94 -0.82", "S -1.60 -1.86 -2.38", "S 1.61 -1.86 -2.38", "S 1.62 -1.87 0.73", "S -1.62 -1.87 0.73", "S 0.00 0.97 -2.33", "Mo -1.68 1.82 -0.84", "Mo 1.69 1.82 -0.84", "S -1.60 3.66 0.69", "S 1.61 3.66 0.69", "Mo -1.60 -3.69 -0.83", "Mo 1.60 -3.69 -0.83", "Mo -3.19 -0.93 -0.83", "Mo 3.19 -0.93 -0.83", "S -3.21 0.88 0.73", "S 3.21 0.88 0.73"]}], "search": {"charges_tried": [-2, -1, 0, 1, 2], "r2SCAN_relaxations_in_the_small_cell": 208, "r2SCAN_relaxations_in_the_main_cell": 6, "HSE06_relaxations": 2}, "host_crystal": {"lattice": "measured (Physical Review B 65, 0921051, 2002), with the atoms relaxed in r²SCAN", "primitive_cell_Å": ["3.1690 0.0000 0.0000", "-1.5845 2.7444 0.0000", "0.0000 0.0000 12.3240"], "atoms_Å": ["Mo 0.0000 1.8296 3.0810", "Mo 1.5845 0.9148 9.2430", "S 0.0000 1.8296 7.6898", "S 1.5845 0.9148 4.6342", "S 1.5845 0.9148 1.5278", "S 0.0000 1.8296 10.7962"], "static_permittivity_in_r2SCAN_xx_yy_zz": [14.9, 14.9, 6.0], "supercells": {"small": {"atoms": 72, "nearest_image_Å": 11}, "main": {"atoms": 120, "nearest_image_Å": 12.7, "matrix": [[4, 0, 0], [0, -1, -1], [3, 5, 0]], "k_point": [0.23, 0.27, 0.25]}, "large": {"atoms": 240, "nearest_image_Å": 17.6}}}, "notes_on_the_results": {"notes_with_values_in_HSE06_unless_they_name_another_method": ["Nb_Mo(0) has a state whose carrier is too diffuse for this cell (33% of it is on the far half of the atoms), which isn't counted. As the cell gives it, it would be stable by up to 0.09 eV, so a level near that band may be missing."]}, "run_times": ["search of many r²SCAN relaxations, four at a time, in the small cell, 9 runs (72 atoms): 779 to 2,188 s each on 16 vCPUs (AMD EPYC, Intel Xeon).", "r²SCAN relaxation, in the main cell, 13 runs: 56 to 133 s each on 8 vCPUs (AMD EPYC).", "HSE06 band edges, in the primitive cell (6 atoms): 14 s on 32 vCPUs (AMD EPYC).", "r²SCAN band edges, in the primitive cell, 2 runs (6 atoms): 10 s each on 32 vCPUs (AMD EPYC).", "HSE06 relaxation, in the main cell, 3 runs: 6 to 17 s each on one H100.", "r²SCAN relaxation, in the large cell: 50 s on 32 vCPUs (AMD EPYC).", "r²SCAN relaxation, in the large cell, 2 runs: 5 to 9 s each on one H100."]}